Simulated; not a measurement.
{"formula": "Ca3PdIn3Si2", "space_group": "P-62m", "property": "plasma frequency and Fermi velocity", "method": {"name": "r²SCAN", "program": "The DFT code and BoltzTraP2 26.3.1", "known_error": "In our tests on 28 metals, its plasma frequencies missed the measured ones by 13% in the median and were mostly too high, most of all in the magnets Fe and FeSn, at 1.7 and 2.6 times the measured."}, "notes": ["BoltzTraP2 interpolated the bands from 96 irreducible k-points. The sums over the Fermi surface are at 300 K, without spin–orbit coupling. The plasma frequency is Drude's, unscreened. All electrons are taken to have one mean free path λ, which isn't calculated. Correlations that make electrons heavier are left out."], "values": {"plasma_frequency_eV": 3.26, "rms_fermi_velocity_1e5_m_per_s": 5.93, "resistivity_times_mean_free_path_1e-16_ohm_m2": 29.5, "lowest_plasma_frequency_eV": 3.19, "highest_plasma_frequency_eV": 3.37, "resistivity_times_mean_free_path_along_best_axis_1e-16_ohm_m2": 24.7, "resistivity_times_mean_free_path_along_worst_axis_1e-16_ohm_m2": 32.7}, "structure": {"cell": {"a": 7.279, "c": 4.427}, "sites": [["Ca", "3f", 0.4173, 0, 0], ["Pd", "1a", 0, 0, 0], ["In", "3g", 0.7524, 0, 0.5], ["Si", "2d", "1/3", "2/3", 0.5]], "relaxed_in": "r²SCAN", "starting_structure": "a calculated one from the Alexandria database"}, "ground_state": {"method": "r²SCAN", "program": "dft", "energy_above_hull_meV_per_atom": 63, "magnetic_order": "none"}, "notes_on_the_results": {"notes": ["The plasma frequency is 3.19 eV in the ab plane and 3.37 along c, with a root mean square of 3.26. On their own k-mesh, these sums have 0.26 states per eV and atom at the Fermi level.", "The resistivity times λ is 32.7 × 10⁻¹⁶ Ω m² in the ab plane and 24.7 along c, with a harmonic mean of 29.5."]}, "run_times": {"this_property": ["r²SCAN single point with band energies, 2 runs (9 atoms, 324 k-points): 24 s (bands at 48 k-points) and 33 s (bands at 96 k-points) on 4 vCPUs (AMD EPYC).", "r²SCAN single point with band energies (9 atoms, 324 k-points, bands at 320 k-points): 19 s on 16 vCPUs (AMD EPYC).", "BoltzTraP2, band interpolation and Boltzmann transport, 2 runs (9 atoms, 4 bands): 5 s (48 irreducible k-points) and 9 s (96 irreducible k-points) on 4 vCPUs (AMD EPYC).", "Together these used 9.8 vCPU-minutes."]}}